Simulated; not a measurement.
{"material": "amorphous Al₇₀Si₃₀ oxide", "nominal_atomic_percent": {"Al": 26.42, "O": 62.26, "Si": 11.32}, "how_its_cells_were_made": "The learned potential PET-MAD-S 1.6 cooled 6 melts of about 98 atoms (starting temperature 3600 to 4200 K) at 80 to 92 K/ps, with its pressure corrected to DFT's, to 45% of their starting temperature, and then to 300 K in a few ps. VASP, in r²SCAN+rVV10 without spin, then relaxed each glass's atoms and volume at 0 K. Springs kept the hot anions from pairing. So fast a quench leaves more disorder than a real glass has, and the composition may really crystallise or unmix.", "cell": "Number 1 of 6. One cell's values scatter about the glass's.", "atoms_in_the_cell": {"Al": 26, "O": 61, "Si": 11}, "structure": {"method": "A learned potential's quench, last relaxed in r²SCAN+rVV10 by our DFT code.", "cubic_cell_side_angstrom": 10.388, "positions_angstrom": {"Al": [[6.5, 8.52, 6.48], [8.12, 2.44, 4.65], [6.58, 9.62, 9.38], [7.59, 8.07, 3.45], [5.77, 7.75, 1.43], [3.59, 9.01, 3.08], [9.18, 5.38, 4.59], [7.05, 2.49, 1.16], [8.03, 5.7, 0.12], [1.88, 6.27, 4.66], [8.47, 6.07, 7.66], [1.62, 2.5, 8.58], [2.03, 3.34, 0.93], [0.94, 10.01, 9.68], [4.18, 9.76, 10.3], [4.72, 2.12, 9.02], [6.18, 0.41, 2.52], [5.47, 3.56, 6.16], [3.93, 1.77, 1.58], [8.91, 8.55, 8.68], [9.72, 1.47, 7.44], [3.12, 1.21, 6.32], [10.26, 7.1, 2.37], [8.67, 9.84, 1.35], [1.36, 7.16, 8.52], [6.16, 5.8, 3.54]], "O": [[8.23, 9.59, 10.05], [0.18, 6.38, 4.0], [7.71, 4.68, 8.77], [6.42, 2.7, 9.96], [0.03, 9.55, 5.07], [7.86, 6.29, 3.91], [0.47, 3.1, 7.3], [0.58, 3.65, 1.94], [2.03, 1.47, 1.3], [3.8, 2.58, 0.03], [4.4, 10.37, 1.57], [8.56, 6.87, 9.28], [0.09, 10.2, 0.93], [1.36, 7.31, 1.62], [8.38, 2.15, 8.24], [8.23, 3.8, 1.05], [1.66, 1.32, 5.4], [0.29, 8.52, 9.04], [6.82, 6.43, 1.1], [9.14, 8.44, 2.51], [2.62, 6.94, 9.7], [6.91, 9.21, 2.1], [5.48, 8.55, 10.26], [7.1, 3.42, 5.55], [3.2, 2.05, 7.86], [5.26, 0.42, 9.28], [0.63, 1.0, 8.63], [5.42, 5.29, 5.06], [5.64, 2.05, 2.1], [3.2, 3.14, 2.5], [5.97, 10.19, 6.33], [6.94, 1.11, 4.19], [1.4, 3.64, 9.77], [5.81, 7.52, 3.34], [4.61, 1.95, 5.49], [1.52, 5.05, 5.85], [2.6, 9.77, 9.82], [9.33, 7.64, 6.92], [7.87, 1.03, 1.69], [7.84, 8.75, 5.15], [9.28, 5.01, 6.31], [3.87, 7.73, 1.69], [5.33, 4.72, 2.51], [9.43, 5.76, 1.52], [2.05, 9.78, 2.88], [7.17, 8.76, 8.04], [9.47, 1.61, 5.51], [3.02, 5.21, 1.18], [3.34, 9.89, 6.42], [4.78, 7.66, 6.4], [4.73, 4.89, 7.28], [2.15, 7.53, 6.97], [9.2, 10.09, 7.28], [5.86, 2.74, 7.72], [6.9, 6.6, 6.78], [3.06, 5.49, 3.73], [0.36, 5.73, 8.18], [4.88, 10.15, 3.9], [0.09, 1.03, 3.2], [2.9, 7.94, 4.57], [8.98, 3.83, 3.6]], "Si": [[3.74, 4.65, 2.59], [5.38, 6.07, 6.48], [5.6, 0.66, 5.08], [0.32, 0.76, 4.77], [7.21, 3.13, 8.6], [9.51, 4.17, 2.0], [3.22, 8.35, 6.14], [1.12, 0.41, 2.08], [0.44, 4.69, 6.95], [2.68, 6.81, 0.89], [9.25, 9.01, 6.06]]}}, "density": {"method": "The volume that VASP's r²SCAN+rVV10 gave after the learned potential's quench.", "known_error": "It was 4% from the measured density (root mean square) in 45 oxide glasses and dense films.", "g_per_cm3": 2.94}, "thermal_conductivity": {"method": "Calculated by the harmonic theory of Allen and Feldman, in r²SCAN+rVV10 without spin, by our plane-wave PAW DFT code. That relaxed the cell's atoms again at its volume, to 0.003 eV/Å, and found its force constants by perturbation theory, at 500 eV and Γ. They were interpolated to 4×4×4 wavevectors, with the long-ranged forces of the Born charges. A mode's diffusivity sums its couplings to the others by the heat flux, and we gave that sum's delta function a Gaussian's standard deviation of 1.5 meV, which is four spacings of the lower half of the modes. The modes have Bose–Einstein statistics, and the structure is frozen at every temperature. Anharmonicity, the long free paths of sound waves, any electrons' heat and a film's interfaces are left out.", "known_error": "It usually reads low, and it failed its check on films. For about 55 bulk oxide glasses at room temperature, it gave a median 0.8 of the measured value, and 0.65 to 1.1 for eight in ten. About a quarter of those were measured as diffusivities, which we multiplied by our own heat capacities. For 19 oxide and nitride films the median was 0.8 too, but that range was 0.5 to 1.6, and it predicted the changes between one laboratory's films no better than assuming none. In–Zn and In–Ga–Zn oxides read 0.45 to 0.75, and no oxide of Hf or Zr could be checked. Other temperatures are nearly unchecked, and the cold values can be much lower still, as Si₃N₄'s was at 100 K.", "at_300_k_w_per_m_k": 1.24, "along_x_y_and_z_at_300_k_w_per_m_k": [1.36, 1.22, 1.12], "by_temperature_w_per_m_k": {"100 K": 0.509, "150 K": 0.78, "200 K": 0.982, "250 K": 1.13, "300 K": 1.24, "400 K": 1.38, "500 K": 1.46, "600 K": 1.51}}, "dielectric_response": {"method": "Perturbation theory in r²SCAN+rVV10 by our DFT code, on a shifted 2×2×2 mesh, with the ions' part from the harmonic modes at Γ. One soft mode can dominate that part in a cell.", "known_error": "These weren't themselves checked against measurements. In 356 oxide cells both constants were a median 2% above those of a method in VASP, whose static constant erred by about 25% against measured oxides. That one was 1.6 to 1.8 times too high for five of nine films with much La or Zr, and only 0.4 to 0.6 of the four highest measured constants, those of Nb₂O₅, SrTa₂O₆, LaLuO₃ and a bismuth borate.", "electronic_dielectric_constant": 2.66, "static_dielectric_constant": 8.29, "mean_born_charges_e": {"Al": 2.81, "O": -1.76, "Si": 3.11}}, "run_times": ["r²SCAN+rVV10 relaxation, perturbation theory with a field and Allen–Feldman sums in our DFT code (98 atoms): 223 s on 16 vCPUs (AMD EPYC)."]}